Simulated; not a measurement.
{"formula": "La2TeI2", "space_group": "R-3m", "property": "optical response and colour of a metal", "method": {"name": "r²SCAN+rVV10", "program": "dft", "known_error": "In our tests on 21 metals, its reflectance near 633 nm missed the measured one by 4 percentage points in the median, but by 19 to 28 in copper, TiN and AuAl₂, and in an earlier test by 38 in VN."}, "notes": ["The spectrum is that of independent particles, without local fields or spin–orbit coupling. The free electrons' damping isn't calculated, but taken as 0.1 eV. The transitions between bands are smeared by 0.1 eV, and their lifetimes, which would smooth peaks and dips, are left out.", "A reflectance is a flat surface's at normal incidence, and the colour is that of its mirror reflection in daylight. They and ε are means over polarisations. The film is free-standing and has that mean ε, and the sunlight is AM1.5G. The sphere is far smaller than the wavelength, and a value for a range is a mean over photon energy. The dip is the lowest clear local minimum from 390 to 750 nm, and its place is only rough.", "Local fields would change ε most for light polarised perpendicular to its layers. r²SCAN+rVV10 misplaces the f levels of La, so the transitions from or to them are unreliable.", "The lowest plasmon is taken as the first energy at which ε₁ rises through zero with an ε₂ under 2, or under 5 if that zero is sharp. The strongest peak of energy loss can lie far higher. Over 8 eV ε₁ often grazes zero, so the plasmon can be many eV wide, and another zero could have counted. Its energy hasn't been tested against measurement."], "structure": {"cell": {"a": 4.517, "c": 32.745}, "sites": [["La", "6c", 0, 0, 0.3876], ["Te", "3a", 0, 0, 0], ["I", "6c", 0, 0, 0.2172]], "relaxed_in": "r²SCAN+rVV10", "starting_structure": "a calculated one from the Materials Project"}, "values": {"unscreened_plasma_energy_of_free_electrons_eV": 2.71, "least_unscreened_plasma_energy_over_polarisations_eV": 0.22, "polarisation_of_plasmon_and_onset": "across c", "lowest_plasmon_eV": 10.48, "interband_onset_eV": null, "reflectance_percent": {"450 nm": 11, "550 nm": 21, "633 nm": 29, "650 nm": 34}, "permittivity_at_633_nm": {"ε1": -0.2, "ε2": 3.8}, "dip_in_reflectance": {"wavelength_nm": 400, "reflectance_percent": 8}, "interband_ε2": {"0.5 eV": 7.3, "0.75 eV": 1.8, "1 eV": 1.7, "1.25 eV": 4.8, "1.5 eV": 7.3, "2 eV": 3.4, "3 eV": 1.2, "5 eV": 7.1}, "plasmonic_quality_−ε1/ε2_at_633_nm": 0.05, "colour_CIELAB": {"L*": 53, "a*": 1, "b*": 19, "C*": 19}, "sunlight_absorbed_by_an_opaque_piece_percent": 64, "daylight_through_a_10_nm_film_percent": 68, "width_of_hyperbolic_range_eV": 0.95, "absorption_of_a_small_sphere_in_water_um2_per_um3": {"400 to 700 nm": 20, "700 to 1350 nm": 18}, "mean_interband_ε2_from_800_to_2500_nm": 3.9}, "ground_state": {"method": "r²SCAN+rVV10", "program": "dft", "energy_above_hull_meV_per_atom": 0, "magnetic_order": "none"}, "notes_on_the_results": {"notes": ["The free electrons' plasma energy is 2.71 eV (3.3 across c and 0.2 along c). The plasmon is given for light polarised across c, where the crystal conducts best. That polarisation's ε₁ first rises through zero at 1.49 eV, but with an ε₂ of 3.1 that is too damped to count as a plasmon. With such a loss a zero counts only if its width is under a fifth of its energy, and this one's width is 0.53 eV. The lowest zero that is sharp, or has little loss, is the plasmon at 10.48 eV. By axis, the lowest plasmons are: none under 8 eV (a zero at 1.49 eV is too damped) across c and 1.98 eV along c.", "Up to 8 eV, the mean ε₂ of the transitions between bands has local peaks of 8.8 at 1.7 eV and 7.2 at 5.7 eV. For light polarised across c, the ε₂ of the transitions between bands is already over 1 at 0.3 eV, the lowest energy that is looked at, so no onset is given. But it falls under 1 higher up. Counting only energies below 5 eV, it stays there longest from 2.78 eV, and that stretch ends at 3.31 eV. A clear window, in which it stays under 1 just above the plasmon, is looked for only where the plasmon lies under 5 eV.", "At 633 nm, by axis, ε is 0.18 + 3.7i across c and −0.97 + 4.1i along c. Depending on the polarisation, it reflects 26% across c and 34% along c, a contrast of 9 points by the unrounded values.", "Between 0.5 and 5 eV, a small sphere of it in water absorbs with its most prominent peak at 1.94 eV, where its cross-section for each volume is 32 μm² per μm³ and ε is −1.8 + 4.8i for the polarisation that absorbs most. The sphere's plasmon needs ε₁ near −3.5 and a small ε₂.", "From 0.3 eV, the lowest energy that is looked at, to 1.25 eV the crystal is hyperbolic: ε₁ is negative for one polarisation and positive for another, and in both larger in size than ε₂. The loss matters least at 0.80 eV, where ε is −19 + 4.1i across c and 14 + 0.47i along c. Its upper end is set by the negative ε₁, and just beyond it ε is −2.7 + 2.9i across c."]}, "run_times": {"this_property": ["r²SCAN+rVV10 single point with independent-particle optics (5 atoms, 392 k-points, 75 empty bands): 18 min on 4 vCPUs (AMD EPYC)."]}}